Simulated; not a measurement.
{"formula": "C24H10N2Na2O18Zn4", "space_group": "C2/m", "property": "orbital make-up of the electronic states", "method": {"name": "r²SCAN+rVV10, with Löwdin's projections of the states", "program": "our DFT code", "known_error": "In our tests on 61 crystals, our DFT code and VASP agreed within 0.05 eV on a centre and 1 point on a share nine times in ten, but another choice of orbitals often changes a share by 10 to 60% of itself, and typically moves a centre by 0.1 eV, or by 0.3 for an early metal's d and 0.7 for a metal's p."}, "notes": ["Our DFT code projects the states on free atoms' orbitals, made orthogonal by Löwdin's method, and our own script averages over energy, so counts and shares are approximate.", "A shell's centre is the mean energy of the middle 80% of its filled states, over all its element's atoms, and its marks are the means around their 10% and 90% points. Its count includes its share of the bonds, so a formally empty shell has one too.", "What a shell has below the lowest energy that is counted, as in the 2s bands of N, O and F, is left out, so its count can be short.", "In our tests against measurement (in arXiv:1505.05245 and arXiv:2007.11150), r²SCAN put the d states of Zn and Cd 1.6 to 3.2 eV too high.", "Energies are from the valence-band top, and states are counted down to −12 eV, or −17 for Zn 3d. A shell may have gaps between its marks, so its centre is a mean and needn't be a level. Weight in a distant band can pull a mark far out, and the centre too.", "The shares of the highest filled and the lowest empty state are means over any states that are degenerate with them. Those within 0.3 eV can differ, since a flatter band nearby can outweigh that state.", "The rest of the states lies in shells that aren't named, such as most elements' outer s, or in no orbital, as between the atoms. Most metals' empty p shells aren't projected on, so their neighbours' counts and shares take in part of that weight.", "The remaining notes are on the crystal's structure and ground state.", "The gap in r²SCAN+rVV10 is typically 20 to 30% too narrow, by our tests."], "values": {"filled_shells": {"Zn 3d": {"electrons_per_atom": 9.9, "centre_eV": -4.08, "lower_mark_eV": -5.7, "upper_mark_eV": -2.2}, "C 2p": {"electrons_per_atom": 2.5, "centre_eV": -5.0, "lower_mark_eV": -9.9, "upper_mark_eV": -0.8}, "O 2p": {"electrons_per_atom": 4.8, "centre_eV": -3.11, "lower_mark_eV": -7.1, "upper_mark_eV": -0.5}, "N 2p": {"electrons_per_atom": 3.6, "centre_eV": -3.91, "lower_mark_eV": -9.6, "upper_mark_eV": -0.4}, "H 1s": {"electrons_per_atom": 0.6, "centre_eV": -5.51, "lower_mark_eV": -9.6, "upper_mark_eV": -2.8}}, "shares_within_0.3_eV_of_the_valence_band_top_percent": {"O 2p": 57, "C 2p": 27, "N 2p": 8, "Zn 3d": 3, "H 1s": 1, "the rest": 3}, "shares_within_0.3_eV_of_the_conduction_band_bottom_percent": {"C 2p": 49, "N 2p": 40, "O 2p": 6, "the rest": 4}, "shares_of_the_highest_filled_state_percent": {"O 2p": 55, "C 2p": 40, "Zn 3d": 4, "N 2p": 1, "the rest": 1}, "shares_of_the_lowest_empty_state_percent": {"C 2p": 52, "N 2p": 37, "O 2p": 6, "the rest": 5}}, "structure": {"cell": {"a": 10.172, "b": 17.894, "c": 7.461, "beta": 107.74}, "sites": [["Na", "4g", 0, 0.2477, 0], ["Zn", "8j", 0.1621, 0.276, 0.649], ["C", "4i", 0.298, 0, 0.0329], ["C", "4i", 0.3312, 0, 0.6782], ["C", "8j", 0.0176, 0.0388, 0.3555], ["C", "8j", 0.1794, 0.4322, 0.2357], ["C", "8j", 0.1881, 0.3615, 0.3423], ["C", "8j", 0.1965, 0.4324, 0.0563], ["C", "8j", 0.2217, 0.3636, 0.9562], ["O", "4h", 0, 0.2277, 0.5], ["O", "8j", 0.1143, 0.3306, 0.8498], ["O", "8j", 0.1579, 0.1529, 0.0315], ["O", "8j", 0.1929, 0.3652, 0.5126], ["O", "8j", 0.1954, 0.3007, 0.2569], ["N", "4h", 0, 0.0769, 0.5], ["H", "4h", 0, 0.1724, 0.5], ["H", "4i", 0.2829, 0, 0.1709], ["H", "4i", 0.3423, 0, 0.5386], ["H", "8j", 0.0311, 0.071, 0.2388]], "relaxed_in": "r²SCAN+rVV10", "starting_structure": "a measured one from the Crystallography Open Database"}, "ground_state": {"method": "r²SCAN+rVV10", "program": "our DFT code", "energy_above_hull_meV_per_atom": 176, "magnetic_order": "none"}, "run_times": {"this_property": ["Our DFT code, r²SCAN+rVV10 single point with density of states (60 atoms, 36 k-points, 392-point k-mesh for the density of states): 2.5 min on 16 vCPUs (AMD EPYC)."]}}